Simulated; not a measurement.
{"formula": "Ca(BC4N4)2·3H2O", "space_group": "P-1", "property": "band gap under pressure", "method": {"name": "r²SCAN+rVV10, from cells of slightly less and more volume with the shape and atoms relaxed, at 0 K", "program": "dft", "known_error": "In our tests of r²SCAN on nine mostly stiff crystals without moments, the gap's dE/d ln V was on average 1.0 eV from the measured one and its dE/dP 7 meV per GPa, though a soft crystal's error per GPa can be many times that."}, "notes": ["Its molecules, chains or layers are only weakly bound to one another, so the modulus, and any slope per GPa, is rough.", "The remaining notes are on the crystal's structure and ground state.", "The gap in r²SCAN+rVV10 is typically 20 to 30% too narrow, by our tests."], "caution": "Some of these results are doubtful; see the notes after them.", "structure": {"cell": {"a": 9.094, "b": 9.715, "c": 10.219, "alpha": 70.4, "beta": 90.97, "gamma": 64.65}, "sites": [["Ca", "2i", 0.1236, 0.4207, 0.194], ["B", "2i", 0.2666, 0.8496, 0.844], ["B", "2i", 0.4471, 0.7783, 0.3598], ["C", "2i", 0.1735, 0.9529, 0.6846], ["C", "2i", 0.1799, 0.755, 0.9418], ["C", "2i", 0.2702, 0.9808, 0.9022], ["C", "2i", 0.3401, 0.9721, 0.2896], ["C", "2i", 0.3333, 0.699, 0.4298], ["C", "2i", 0.4066, 0.2634, 0.5238], ["C", "2i", 0.4486, 0.7262, 0.8423], ["C", "2i", 0.4777, 0.2997, 0.752], ["O", "2i", 0.049, 0.6886, 0.6906], ["O", "2i", 0, 0.6058, 0.3148], ["O", "2i", 0.1496, 0.3948, 0.9607], ["N", "2i", 0.1182, 0.0367, 0.5673], ["N", "2i", 0.1255, 0.6826, 0.0211], ["N", "2i", 0.2606, 0.0861, 0.9356], ["N", "2i", 0.2638, 0.1132, 0.2451], ["N", "2i", 0.2499, 0.6398, 0.4753], ["N", "2i", 0.3016, 0.294, 0.4379], ["N", "2i", 0.4205, 0.3642, 0.8281], ["N", "2i", 0.4187, 0.3537, 0.1674], ["H", "2i", 0.012, 0.2067, 0.3899], ["H", "2i", 0.0776, 0.2808, 0.7398], ["H", "2i", 0.0699, 0.6078, 0.3863], ["H", "2i", 0.1356, 0.6235, 0.6513], ["H", "2i", 0.1837, 0.281, 0.9705], ["H", "2i", 0.2404, 0.4138, 0.9231]], "relaxed_in": "r²SCAN+rVV10", "starting_structure": "a measured one from the Crystallography Open Database"}, "values": {"gap_slope_with_pressure_meV_per_GPa": -1.5, "gap_slope_with_log_volume_eV": 0.01, "least_direct_gap_slope_with_log_volume_eV": -0.03, "hydrostatic_bulk_modulus_GPa": 7.4}, "ground_state": {"method": "r²SCAN+rVV10", "program": "dft", "energy_above_hull_meV_per_atom": 431, "band_gap_eV": 5.83, "magnetic_order": "none"}, "notes_on_the_results": {"notes": ["With 2% less and more volume (steps of 0.02 in ln V), and the shape and atoms relaxed, the pressure changes by +0.17 and −0.13 GPa, which is a bulk modulus of 7.4 GPa. Each 1% of volume changes a by 0.56%, b by 0.38% and c by 0.25%, and the angles too.", "The r²SCAN+rVV10 gap changes by +1 meV when squeezed and by +1 meV when stretched, so dE/d ln V is 0.01 eV and dE/dP is −1.5 meV per GPa. The two sides differ, so that slope is rough.", "The least direct gap changes by +2 meV when squeezed and by +1 meV when stretched, so its dE/d ln V is −0.03 eV and its dE/dP is 4.1 meV per GPa. The two sides differ, so that slope is rough.", "A slope of under 1 eV in the volume is within the method's error, so even its sign is unsure.", "The remaining notes are on the crystal's structure and ground state.", "The crystal's relaxation moved far from the starting structure.", "Its volume ends 9% smaller than in the measured structure from which it began. The calculation leaves out thermal and zero-point expansion."]}, "run_times": {"this_property": ["r²SCAN+rVV10 relaxation in a fixed cell, 11 runs (56 atoms, 60 k-points): from 36 s (1 step) to 98 s (6 steps) on 16 vCPUs (AMD EPYC), summing to 14 min.", "r²SCAN+rVV10 single point with band energies, 3 runs (56 atoms, 18 k-points, bands at 65 k-points): 34 to 39 s each on 16 vCPUs (AMD EPYC), summing to 1.8 min.", "Together these used 4.1 vCPU-hours."]}}